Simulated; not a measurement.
{"formula": "BaV6O11", "space_group": "P6_3mc", "property": "the elastic constants, and the bulk, shear and Young's moduli", "method": {"name": "small strains, starting from the crystal as relaxed in PBE+D3", "program": "our DFT code", "run_in": "PBE+D3", "as_run": ["Our DFT code strained the relaxed crystal, in PBE+D3."], "by_quantity": ["elastic constant C₁₁, elastic constant C₁₂, elastic constant C₁₃, elastic constant C₃₃, elastic constant C₄₄, elastic constant C₆₆: PBE+D3; in the listed cell's axes, as a mean over any domains of the calculated P6_3mc structure"], "in_general": "The cell is strained slightly along each independent direction, its atoms are relaxed, and the elastic constants are read from the stresses, in the ground state's own method and magnetic order. The moduli are Hill's means for a dense polycrystal at 0 K. They say how a perfect crystal gives at first, and nothing of when it yields or breaks. Our DFT code, VASP or ABINIT gives the forces and stresses, and our own scripts fit the constants to them. Outside our DFT code they also relax the atoms, and they correct VASP's stress for its cutoff.", "caveats": ["The ground state's runs didn't search the filling of the open d or f shell, so a state of lower energy, perhaps with a gap, may have been missed."]}, "notes": ["Our DFT code strained the relaxed crystal, in PBE+D3."], "caution": "Some of these results are doubtful; see the notes after them.", "values": {"bulk_modulus_in_GPa": 185, "shear_modulus_in_GPa": 88, "Young's_modulus_in_GPa": 228}, "structure": {"cell": {"a": 5.694, "c": 13.398}, "sites": [["Ba", "2b", "1/3", "2/3", 0], ["V", "2a", 0, 0, 0.0947], ["V", "2a", 0, 0, 0.3896], ["V", "2b", "1/3", "2/3", 0.4621], ["V", "6c", 0.4796, 0.5204, 0.7368], ["O", "2b", "1/3", "2/3", 0.3232], ["O", "2b", "1/3", "2/3", 0.6375], ["O", "6c", 0.1532, 0.8468, 0.4896], ["O", "6c", 0.169, 0.831, 0.1617], ["O", "6c", 0.1703, 0.8297, 0.8223]], "relaxed_in": "PBE+D3", "starting_structure": "a calculated one from the Materials Project"}, "notes_on_the_results": {"notes": ["Elastic constants in GPa (atoms relaxed under strains of about 2%, x along a and y in the plane of a and b): C₁₁ = 345, C₁₂ = 152, C₁₃ = 123, C₃₃ = 226, C₄₄ = 87.7.", "A polycrystal, by Hill's mean: bulk modulus 185 GPa, shear modulus 88.0 GPa, Young's modulus 228 GPa, Poisson's ratio 0.29.", "A strain moves atoms by up to 0.07 Å, so a constant may depend on the strain's size."]}, "run_times": {"this_calculation": ["Our DFT code, PBE+D3 relaxation in a fixed cell for the elastic constants, 5 runs (36 atoms, 720 k-points, spin-polarised): from 15 min (5 steps) to 4.4 h (18 steps) on 16 vCPUs, summing to 8.0 h.", "Our DFT code, PBE+D3 single point for the elastic constants (36 atoms, 720 k-points, spin-polarised): 4.5 min on 16 vCPUs (Intel Xeon).", "Together these used 129 vCPU-hours."]}}